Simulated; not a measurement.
{"formula": "Sr8PtN4", "space_group": "R-3m", "property": "relaxed structure and formation energy", "method": {"name": "r²SCAN+rVV10", "program": "our DFT code", "known_error": "On compounds with a large volume per atom in our tests, it missed measured formation enthalpies by 0.06 eV per atom and volumes by 1.7% on average. Its competing phases and elements may have used any of our builds. Put on one zero, their energies agreed within 0.13 meV per atom in nine of ten, but about one magnetic run in fifty ended in another state."}, "notes": ["A learned potential took the relaxation's first steps, and DFT finished it. No distortion of lower symmetry was looked for, except any that an order of spins or orbitals brings, so the crystal may be unstable against one.", "The values with spin–orbit coupling rest on a further run, with no atom moved. All the others leave it out. In our tests on six compounds, our DFT code and VASP differed by 0.01 eV per atom on average in the coupling's effect on the formation energy.", "The hull is built from a list of measured and predicted phases of these elements, in the same method. Most of those were relaxed by a learned potential and then loosely by DFT, which in a few left the potential's cell as it was.", "In our tests the cohesive energies of 22 transition metals missed by 0.4 eV per atom on average, and a compound carries its elements' errors in proportion.", "The states at the Fermi level are averaged over about 0.1 eV.", "A label such as Sr1 counts that element's sites, in the structure's order.", "The formation energy is relative to fcc Sr (ferromagnetic in r²SCAN+rVV10, unlike the real metal; the moments lower that metal by about 8 meV per Sr atom), fcc Pt and N₂ molecules.", "Our list of phases has no other structure of this formula, so none was compared."], "caution": "Some of these results are doubtful; see the notes after them.", "values": {"formation_energy_eV_per_atom": -0.729, "energy_above_hull_meV_per_atom": 19, "cohesive_energy_eV_per_atom": 3.87, "band_gap_eV": 0.0, "states_at_fermi_level_per_eV_per_atom": 0.13, "unenhanced_sommerfeld_coefficient_mJ_per_K2_per_mol_of_atoms": 0.31, "density_g_per_cm3": 4.44, "volume_Å3_per_atom": 27.36, "magnetic_order": "none", "formation_energy_with_spin_orbit_eV_per_atom": -0.715, "band_gap_with_spin_orbit_eV": 0.0, "states_at_fermi_level_with_spin_orbit_per_eV_per_atom": 0.13, "dimensions_of_bonding": 3, "is_polar": false, "nearest_neighbours_Å": {"Sr–N": 2.57, "Sr–Pt": 3.05}, "neighbours": {"Sr1": "3 N at 2.57 Å [SrN₃, with angles of 96°]", "Sr2": "3 N (2 at 2.59 and 1 at 2.63 Å) and 1 Pt at 3.05 Å [SrN₃, with angles of 94 and 95°]", "Pt": "6 Sr at 3.05 Å [octahedron, angles 76 to 104°]", "N1": "6 Sr at 2.63 Å [NSr₆ octahedron, angles 85 to 95°]", "N2": "6 Sr (2 at 2.57 and 4 at 2.59 Å) [NSr₆ octahedron, angles 84 to 96°]"}, "shortest_distances_of_other_pairs_Å": {"Sr–Sr": 3.46}, "lowest_mixture_of_other_formulas": [{"formula": "Sr2N", "space_group": "R-3m", "share_of_atoms": 0.808, "formation_energy_eV_per_atom": -0.724, "structure_is_from": "the Materials Project"}, {"formula": "SrPt2", "space_group": "Fd-3m", "share_of_atoms": 0.115, "formation_energy_eV_per_atom": -0.928, "structure_is_from": "the Materials Project"}, {"formula": "SrN", "space_group": "C2/m", "share_of_atoms": 0.077, "formation_energy_eV_per_atom": -0.737, "structure_is_from": "the Materials Project"}], "energy_above_that_mixture_meV_per_atom": 19}, "structure": {"cell": {"a": 7.644, "c": 21.09}, "sites": [["Sr", "6c", 0, 0, 0.229], ["Sr", "18h", 0.1645, 0.8355, 0.1014], ["Pt", "3a", 0, 0, 0], ["N", "3b", 0, 0, 0.5], ["N", "9d", 0.5, 0, 0.5]], "relaxed_in": "r²SCAN+rVV10", "before_relaxation": {"source": "a calculated one from the Alexandria database", "space_group": "R-3m", "cell": {"a": 7.73, "c": 21.333}, "sites": [["Sr", "6c", 0, 0, 0.2287], ["Sr", "18h", 0.1644, 0.8356, 0.1016], ["Pt", "3a", 0, 0, 0], ["N", "3b", 0, 0, 0.5], ["N", "9d", 0.5, 0, 0.5]]}}, "notes_on_the_results": {"notes": ["Through its 3 N, each Sr shares edges with 3 Sr, and corners with 9 Sr (Sr–N–Sr 94 to 180°). That count leaves out Pt.", "The relaxed crystal is itself among the listed phases, one from Alexandria.", "No moments survive from a start with parallel spins. The first, coarse run had moments, which died in the relaxation.", "It has no gap, as the valence and conduction bands overlap, by at least 0.31 eV.", "With spin–orbit coupling it has no gap, as the valence and conduction bands overlap by at least 0.31 eV. Without it there is none, as they overlap by at least 0.31 eV. The two overlaps come from different k-points, so a change in them needn't all be the coupling's.", "Its bands, in r²SCAN+rVV10, touch or overlap only slightly, and that functional can close a real gap."]}, "run_times": {"relaxation_and_ground_state": ["The learned potential PET-MAD, first guess at the structure, which DFT may not use (13 atoms): 20 s on 4 vCPUs (AMD EPYC).", "Our DFT code, r²SCAN+rVV10 single point, 3 runs (13 atoms): from 10 s (3×3×3 k-mesh, spin-polarised) to 20 s (100 k-points, spin-polarised, light settings) on 4 vCPUs, summing to 45 s.", "Our DFT code, r²SCAN+rVV10 single point (13 atoms, 320 k-points): 8 s on 16 vCPUs (Intel Xeon).", "Our DFT code, r²SCAN+rVV10 relaxation (13 atoms, 5×5×5 k-mesh, spin-polarised, 5 steps): 4 s on one H100 GPU.", "Our DFT code, r²SCAN+rVV10 single point with band energies, 4 runs (13 atoms, 5×5×5 k-mesh): from 9 s (bands at 30 k-points) to 15 s (bands at 90 k-points) on 16 vCPUs, summing to 47 s.", "Our DFT code, r²SCAN+rVV10 single point with density of states (13 atoms, 4×4×4 k-mesh, 8×8×8 k-mesh for the density of states): 11 s on 16 vCPUs (AMD EPYC).", "Our DFT code, r²SCAN+rVV10+SOC single point with density of states (13 atoms, 4×4×4 k-mesh, 8×8×8 k-mesh for the density of states): 27 s on 16 vCPUs (Intel Xeon).", "Our DFT code, r²SCAN+rVV10+SOC single point with band energies (13 atoms, 4×4×4 k-mesh, bands at 11 k-points): 3 s on one H100 GPU.", "Together these used 29 vCPU-minutes and 7 s of an H100."]}}